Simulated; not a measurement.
{"material": "amorphous SiO₂/largely crystalline HfO₂ with an oxide layer of 75% Gd and 25% Dy", "family": "dipole layers between amorphous silica and largely crystalline hafnia", "design": {"dopant": "Dy", "codopant": "Gd", "share": 75}, "added_cations_1e14_per_cm2": {"Dy": 1.81, "Gd": 5.44}, "method": "Learned potentials made this structure. NEP89 quenched the two films, and PET-MAD relaxed them, and then, with every mass set to 25 u, melted the middle of the stack at 5000 K, held it at 3200 K for 4.5 ps, cooled it to 1400 K in 9 ps and then to 100 K, and relaxed it. r²SCAN in VASP at 420 eV (PAW, Γ point, dipole correction) then relaxed it for up to 12 steps, towards 0.12 eV/Å. Atoms tagged 0 stayed where the potentials put them, and those tagged 2 moved as one body. A threshold shift is the vacuum step of a blank, which is the same stack with a layer of HfO₂, less this stack's. The learned potential is poor for open 4f shells, so it melted Y in place of Dy, and only the DFT relaxation tells the two apart. There Dy is trivalent, with its 4f electrons held in the core, so their levels are left out of the gap. The learned potential is poor for open 4f shells, so it melted Y in place of Gd, and only the DFT relaxation tells the two apart. There Gd is trivalent, with its 4f electrons held in the core, so their levels are left out of the gap. Our DFT code has no PAW file of Eu, Gd or Yb with 4f in the core, so VASP calculated these cells. The undoped ones are our DFT code's.", "check_against_measurements": "This method missed its check: for six elements, differences between mean shifts were 0.32 V off, where 0.25 was allowed and predicting no change gives 0.44. That supports a large change's direction, and not its size. The other quantities are unchecked. Measured with Dy alone, in other stacks: about −0.25 V from a 1 nm cap, of which an unknown share reached the interface (Van Elshocht et al., Journal of Vacuum Science and Technology B 27, 209, 2009). Measured with Gd alone, in other stacks: about −0.35 V from a cap of unknown dose, though +0.11 V without the gate's silicon overlayer (Caraveo-Frescas et al., Applied Physics Letters, 2012).", "limits": "There is no silicon channel, gate metal or fixed charge, and the layer was put at the interface by hand. The potentials have no explicit long-range electrostatics. PET-MAD's energies favour large dipoles more than r²SCAN's do, so it probably exaggerates differences between layers. The slab's free faces can set its gap. The melt's height is fixed by an assumed volume for each oxide, which the added thickness mostly repeats.", "note": "This is one small glass. Its step scatters from glass to glass by 0.6 to 1.2 V, depending on the layer, so only the mean of many is a prediction. A state's shares are of its weight inside VASP's PAW spheres, and another division would give other shares.", "caution": "Some of these results are doubtful; see the notes after them.", "zero_of_the_shifts": "The blank only adds HfO₂ to HfO₂, which should shift nothing, yet its vacuum step lies 0.26 ± 0.05 V from that of the stack with no layer, for an unknown cause. So the zero of these shifts is unsure by about that much, and those from the blank were mostly more negative than the measured ones.", "threshold_shift_of_all_cells_V": {"mean": -0.475, "standard_error": 0.069, "cells": 128, "mean_from_the_stack_with_no_layer": -0.21}, "r2SCAN": {"vacuum_step_hafnia_less_silica_eV": -1.327, "slab_gap_eV": 4.179, "highest_filled_state_shares": {"Si": 0.01, "O": 0.95, "Hf": 0.04, "Gd": 0.01, "Dy": 0.0}, "lowest_empty_state_shares": {"Si": 0.0, "O": 0.14, "Hf": 0.86, "Gd": 0.0, "Dy": 0.0}, "threshold_shift_V": -1.075, "largest_force_left_eV_per_angstrom": 0.239, "dopants": {"Dy": {"effective_coordination_number": 4.06, "oxygen_bond_angstrom": 2.181, "share_of_its_oxygens_on_Si": 0.88, "share_of_its_oxygens_on_Hf": 0.25}, "Gd": {"effective_coordination_number": 5.14, "oxygen_bond_angstrom": 2.281, "share_of_its_oxygens_on_Si": 0.33, "share_of_its_oxygens_on_Hf": 0.85}}, "Si_O_Si_bridges": 39, "oxygens_on_one_Si": 17, "O_O_bonds": 0}, "structure_from_the_learned_potentials": {"cell_angstrom": [10.5, 10.5, 29.0], "elements": "Si O O O O O Si Si Si O O Si O O O O Si O Si O O Si Si O O O Si O O Si O O Si Si O Si O Si O O Si Si Si O O O O O Si O O O O O O O O O Si O O O Si O Si O Si O O O Si O Hf Hf Hf O O O O O O O O O O O O Hf Hf Hf O O Hf Hf Hf O Hf Hf O Hf Hf O O O O O Hf O O O Hf Hf O Hf O O O Hf O Hf O O O O O O O O Hf O O O O O O Hf Hf Hf O Hf O O O O O O Gd O Gd Gd Gd Gd Gd O O O O O O Dy Dy O O O", "tags": "11100010111010010101100000010100011110001100100101010010101101101001010122221122211221111112112221212121112211112111221221111222221221212221112211111111111111111111", "positions_angstrom": [[9.344, 3.934, 10.913], [8.902, 5.057, 9.711], [5.37, 2.161, 11.052], [1.648, 9.165, 5.462], [3.771, 7.743, 5.085], [7.476, 1.032, 5.726], [9.84, 1.034, 11.332], [8.667, 5.42, 8.139], [4.332, 6.478, 15.358], [0.527, 1.644, 12.215], [5.744, 4.583, 10.587], [5.131, 8.196, 5.872], [8.164, 7.681, 12.437], [7.151, 5.95, 8.019], [3.136, 3.356, 7.028], [5.344, 7.764, 11.64], [9.757, 3.975, 6.116], [8.971, 2.322, 10.761], [4.71, 3.02, 7.0], [2.334, 1.246, 13.943], [1.758, 4.623, 8.938], [0.182, 9.459, 6.078], [2.316, 7.725, 5.781], [6.136, 0.165, 7.748], [9.752, 8.157, 5.741], [8.655, 4.036, 7.305], [6.038, 0.501, 6.188], [2.941, 8.816, 12.022], [9.465, 2.635, 5.311], [1.93, 4.526, 10.554], [4.958, 1.707, 6.062], [1.26, 6.576, 5.362], [10.224, 6.617, 5.926], [4.114, 8.512, 11.001], [1.538, 3.656, 13.865], [4.816, 3.368, 10.069], [8.536, 6.326, 15.536], [5.891, 5.716, 7.03], [1.317, 1.88, 8.329], [0.708, 3.971, 6.833], [6.323, 9.813, 9.153], [3.092, 4.009, 14.22], [0.189, 0.71, 8.488], [9.818, 6.382, 7.498], [5.292, 0.356, 12.807], [0.458, 9.828, 7.654], [9.933, 0.17, 5.363], [6.835, 8.343, 9.302], [9.016, 1.282, 6.079], [4.171, 3.327, 13.207], [6.062, 6.858, 5.856], [10.438, 0.307, 10.009], [9.345, 1.273, 7.7], [4.539, 5.926, 7.921], [3.557, 7.705, 9.708], [2.402, 7.455, 7.391], [8.412, 4.436, 12.096], [9.585, 5.311, 5.188], [0.935, 2.055, 13.744], [3.248, 3.51, 10.501], [4.741, 8.423, 7.442], [4.728, 9.979, 10.252], [9.094, 8.935, 12.981], [5.104, 2.772, 8.544], [5.598, 0.572, 11.253], [5.697, 9.625, 5.365], [1.774, 3.389, 7.898], [0.457, 3.98, 11.012], [5.662, 4.224, 6.43], [3.346, 5.678, 14.241], [3.788, 7.325, 8.198], [6.933, 0.281, 10.349], [4.458, 4.554, 23.476], [7.958, 9.806, 23.494], [6.208, 1.889, 22.379], [7.958, 0.774, 22.101], [2.761, 7.706, 20.015], [8.21, 9.172, 14.372], [6.21, 8.512, 23.863], [4.459, 3.3, 21.891], [7.962, 8.555, 21.908], [6.439, 5.747, 13.19], [5.595, 5.635, 15.912], [6.206, 5.701, 23.908], [6.205, 0.455, 23.915], [6.228, 4.662, 20.063], [6.176, 2.125, 20.285], [2.543, 6.182, 18.271], [4.656, 8.694, 19.821], [0.803, 8.612, 19.718], [9.736, 2.202, 20.256], [4.458, 0.773, 22.094], [7.26, 7.099, 14.333], [9.983, 0.871, 18.542], [4.458, 9.808, 23.491], [0.958, 0.774, 22.094], [0.958, 4.555, 23.481], [6.208, 6.016, 18.559], [4.46, 8.553, 21.907], [4.256, 1.435, 14.256], [7.956, 4.553, 23.479], [3.613, 3.28, 15.599], [2.708, 0.458, 23.912], [6.208, 7.303, 20.301], [3.21, 7.003, 16.404], [6.305, 2.357, 14.711], [2.71, 7.143, 22.388], [9.704, 3.262, 23.854], [9.503, 9.798, 19.734], [4.8, 2.366, 18.127], [7.949, 3.444, 19.699], [0.893, 3.661, 19.613], [9.711, 8.514, 23.864], [8.051, 8.431, 19.838], [7.976, 1.871, 18.334], [1.34, 10.294, 18.784], [7.959, 6.029, 22.096], [9.707, 1.892, 22.383], [9.72, 7.346, 20.327], [9.71, 7.145, 22.389], [2.71, 5.702, 23.909], [0.842, 2.322, 18.104], [6.545, 0.019, 16.805], [4.416, 5.004, 18.2], [2.783, 2.25, 20.066], [2.709, 3.262, 23.846], [0.953, 3.301, 21.897], [9.709, 0.457, 23.915], [2.708, 1.891, 22.377], [7.958, 3.302, 21.894], [4.28, 10.227, 18.586], [9.708, 5.702, 23.909], [0.96, 6.026, 22.095], [1.15, 4.897, 17.819], [0.958, 8.552, 21.907], [6.198, 0.871, 18.62], [0.958, 9.808, 23.49], [6.209, 7.144, 22.387], [6.207, 3.26, 23.848], [4.36, 3.622, 19.81], [2.608, 4.846, 19.938], [9.576, 4.624, 19.415], [4.459, 6.027, 22.09], [2.708, 8.514, 23.861], [7.406, 4.508, 17.804], [0.085, 8.39, 13.145], [5.716, 3.569, 16.466], [4.95, 7.658, 18.166], [8.347, 0.66, 15.366], [6.425, 3.706, 12.719], [2.767, 1.258, 17.881], [4.86, 9.201, 16.534], [9.54, 5.95, 17.507], [10.147, 1.77, 14.652], [6.488, 9.798, 19.819], [9.033, 10.394, 12.193], [2.169, 5.837, 11.411], [0.834, 7.409, 18.154], [9.51, 0.016, 16.912], [6.913, 6.587, 10.923], [1.855, 7.274, 12.898], [7.87, 7.241, 18.238], [5.196, 7.796, 14.826], [3.837, 0.462, 15.95]]}, "structure_after_r2SCAN": {"cell_angstrom": [10.5, 10.5, 29.0], "elements": "Si O O O O O Si Si Si O O Si O O O O Si O Si O O Si Si O O O Si O O Si O O Si Si O Si O Si O O Si Si Si O O O O O Si O O O O O O O O O Si O O O Si O Si O Si O O O Si O Hf Hf Hf O O O O O O O O O O O O Hf Hf Hf O O Hf Hf Hf O Hf Hf O Hf Hf O O O O O Hf O O O Hf Hf O Hf O O O Hf O Hf O O O O O O O O Hf O O O O O O Hf Hf Hf O Hf O O O O O O Gd O Gd Gd Gd Gd Gd O O O O O O Dy Dy O O O", "tags": "11100010111010010101100000010100011110001100100101010010101101101001010122221122211221111112112221212121112211112111221221111222221221212221112211111111111111111111", "positions_angstrom": [[9.533, 4.101, 10.961], [8.999, 5.063, 9.684], [5.466, 2.187, 11.008], [1.648, 9.165, 5.462], [3.771, 7.743, 5.085], [7.476, 1.032, 5.726], [10.035, 1.175, 11.415], [8.667, 5.42, 8.139], [4.706, 6.678, 15.219], [0.88, 1.719, 12.116], [5.965, 4.596, 10.496], [5.131, 8.196, 5.872], [8.3, 7.849, 12.341], [7.151, 5.95, 8.019], [3.136, 3.356, 7.028], [5.409, 7.766, 11.567], [9.757, 3.975, 6.116], [9.082, 2.482, 11.017], [4.71, 3.02, 7.0], [2.65, 1.503, 13.937], [1.833, 4.639, 8.916], [0.182, 9.459, 6.078], [2.316, 7.725, 5.781], [6.136, 0.165, 7.748], [9.752, 8.157, 5.741], [8.655, 4.036, 7.305], [6.038, 0.501, 6.188], [3.057, 8.934, 11.994], [9.465, 2.635, 5.311], [2.081, 4.634, 10.524], [4.958, 1.707, 6.062], [1.26, 6.576, 5.362], [10.224, 6.617, 5.926], [4.203, 8.567, 10.962], [1.893, 3.901, 13.726], [4.944, 3.423, 10.054], [8.893, 6.38, 15.376], [5.891, 5.716, 7.03], [1.317, 1.88, 8.329], [0.708, 3.971, 6.833], [6.414, 9.844, 9.142], [3.449, 4.204, 14.141], [0.189, 0.71, 8.488], [9.818, 6.382, 7.498], [5.548, 0.409, 12.786], [0.458, 9.828, 7.654], [9.933, 0.17, 5.363], [6.943, 8.377, 9.272], [9.016, 1.282, 6.079], [4.502, 3.502, 13.123], [6.062, 6.858, 5.856], [10.423, 0.404, 10.033], [9.345, 1.273, 7.7], [4.539, 5.926, 7.921], [3.579, 7.796, 9.683], [2.402, 7.455, 7.391], [8.728, 4.763, 12.147], [9.585, 5.311, 5.188], [1.271, 2.31, 13.616], [3.401, 3.651, 10.522], [4.741, 8.423, 7.442], [4.877, 10.017, 10.23], [9.253, 9.023, 12.974], [5.104, 2.772, 8.544], [5.763, 0.621, 11.217], [5.697, 9.625, 5.365], [1.774, 3.389, 7.898], [0.632, 4.064, 11.011], [5.662, 4.224, 6.43], [3.676, 5.87, 14.156], [3.788, 7.325, 8.198], [7.088, 0.331, 10.302], [5.002, 4.797, 23.327], [8.502, 10.05, 23.345], [6.752, 2.133, 22.23], [8.502, 1.018, 21.952], [3.296, 7.941, 19.879], [8.402, 9.197, 14.387], [6.754, 8.755, 23.714], [5.003, 3.544, 21.742], [8.506, 8.799, 21.76], [6.65, 5.835, 13.059], [6.037, 5.872, 15.705], [6.75, 5.945, 23.759], [6.749, 0.699, 23.766], [6.752, 4.885, 19.962], [6.709, 2.353, 20.162], [3.042, 6.41, 18.192], [5.192, 8.922, 19.687], [1.32, 8.851, 19.572], [10.272, 2.422, 20.122], [5.002, 1.017, 21.945], [7.521, 7.111, 14.26], [10.481, 1.116, 18.364], [5.002, 10.052, 23.342], [1.502, 1.018, 21.946], [1.502, 4.799, 23.332], [6.727, 6.239, 18.477], [5.004, 8.797, 21.758], [4.598, 1.626, 14.162], [8.501, 4.797, 23.33], [3.996, 3.495, 15.526], [3.252, 0.701, 23.763], [6.738, 7.532, 20.171], [3.651, 7.16, 16.34], [6.631, 2.487, 14.547], [3.254, 7.387, 22.239], [10.249, 3.505, 23.705], [9.998, 9.992, 19.474], [5.323, 2.61, 18.028], [8.472, 3.665, 19.585], [1.41, 3.884, 19.498], [10.255, 8.758, 23.715], [8.586, 8.637, 19.705], [8.493, 2.089, 18.247], [1.835, 10.54, 18.661], [8.503, 6.273, 21.947], [10.251, 2.136, 22.234], [10.257, 7.59, 20.199], [10.254, 7.388, 22.24], [3.254, 5.946, 23.76], [1.332, 2.572, 17.982], [7.029, 0.344, 16.683], [4.955, 5.245, 18.094], [3.313, 2.494, 19.949], [3.253, 3.506, 23.698], [1.498, 3.545, 21.748], [10.253, 0.701, 23.767], [3.252, 2.134, 22.228], [8.502, 3.546, 21.745], [4.81, 10.474, 18.5], [10.252, 5.946, 23.76], [1.504, 6.27, 21.946], [1.669, 5.115, 17.745], [1.503, 8.796, 21.758], [6.71, 1.109, 18.532], [1.502, 10.052, 23.341], [6.753, 7.388, 22.238], [6.751, 3.503, 23.699], [4.878, 3.864, 19.69], [3.141, 5.069, 19.823], [10.085, 4.834, 19.31], [5.004, 6.27, 21.941], [3.252, 8.758, 23.712], [7.909, 4.728, 17.707], [0.242, 8.47, 13.101], [6.205, 3.785, 16.329], [5.484, 7.879, 18.043], [8.758, 0.834, 15.161], [6.784, 3.762, 12.591], [3.26, 1.501, 17.733], [5.413, 9.424, 16.406], [10.019, 6.089, 17.34], [10.43, 2.161, 14.47], [7.027, 9.996, 19.651], [9.238, 10.594, 12.375], [2.289, 5.985, 11.329], [1.367, 7.642, 18.034], [10.08, 0.348, 16.674], [7.049, 6.682, 10.895], [2.013, 7.37, 12.866], [8.382, 7.444, 18.114], [5.523, 7.998, 14.655], [4.295, 0.658, 15.843]]}, "notes_on_the_results": {"known_limit": "Where our DFT code holds a lanthanide's 4f shell in the core, it uses pslibrary's PAW files with an added f projector. That projector was set by agreement with VASP, so a repeat in VASP isn't wholly independent. "}, "run_times": ["melt and quench of 2 cells with the learned potential PET-MAD, 64 runs (164 atoms): 1,963 to 4,196 s each on 4 vCPUs (AMD EPYC, Intel Xeon).", "r²SCAN relaxation in VASP, 128 runs (164 atoms): 984 to 3,728 s each on 16 vCPUs (AMD EPYC, Intel Xeon).", "HSE06 single point in VASP, 4 runs (164 atoms): 1,331 to 1,927 s each on 16 vCPUs (AMD EPYC, Intel Xeon)."]}